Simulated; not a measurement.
{"step": "SiHC(CH3)(NCH3)2* → Me-amd* + SiH*", "abbreviations": {"Me-amd": "N,N'-dimethylacetamidinate, C4H9N2"}, "face": "NiSi(010)", "about": "Part of a network of reactions for the thermal atomic layer deposition of NiSi on itself. The slab was cut from the crystal at rev-vdW-DF2's lattice (a = 5.156, b = 3.364, c = 5.600 Å), and is 6.7 Å thick, with its lowest 40% of atoms held and Ni and Si outermost. In rev-vdW-DF2 its surface energy is 16% above that of the lowest face that was tried, (111), at chemical potentials midway between those of the film's equilibria with its two neighbouring solids. In rev-vdW-DF2's tests of this slab with Cl, CO and an adatom, a finer k-mesh than the energies' moved an energy of adsorption by up to 0.01 eV (0.9%), a wider cell (where the site was the same) by 0.05 eV (3.9%), and more held layers by 0.03 eV (2.3%), where the percentages are of those energies' mean size. Large adsorbates in the wide cell also shift the top atoms sideways, by up to 0.5 Å, which those tests don't cover. ", "method": "Plane-wave PAW DFT in our DFT code. rev-vdW-DF2 made the structures and vibrations, from starts that learned potentials proposed, and r²SCAN+rVV10, optB88-vdW and RPBE are single points on those structures. optB88-vdW is close kin to rev-vdW-DF2, so their agreement shows little, and RPBE has no dispersion, so it binds large fragments too weakly. A star marks what is adsorbed. Each fragment is alone in its cell on a clean face, where a film that grows is crowded and rough. Energies are electronic, with no zero-point energy unless they say so. The slab is Ni40Si40, with its lowest 32 atoms held, in a cell of 1.16 nm² by 25 Å, with a dipole correction. Its k-mesh is 2×2 shifted for structures and 3×3 shifted for energies, which are extrapolated from a Gaussian smearing of 0.2 eV. Each energy had a search for lower electronic states. rev-vdW-DF2's also tested for a magnet, and the other methods have spin only where it found one. Wavenumbers are with the slab held still, so by the reduced mass the stretch of a bond to one of its atoms is too low, by up to about half where that atom is much the lighter. Reactants and products are each at their lowest found, and apart, from runs that aren't among those timed here. Atoms count as bonded within 1.22 times the sum of their covalent radii plus 0.1 Å, and hollows of different stacking aren't told apart.", "search": "The learned potential PET-MAD began 18 scans and 40 guesses with the bonds half made, and refined the lowest, which it also tried at 24 other places. Another learned potential climbed from 32 copies of the lowest tops. DFT tried 2 of the lowest paths, and a lower one may exist. Moves between sites and conformers are taken to be faster than the step. One calculator jumped between all these structures, which is the likely cause of any warning on its trajectory's energy.", "known_errors": ["Against 15 barriers of small molecules on Ru, Rh, Ir and NiAl, derived from measurements (three are those of functionals that match molecular beams, one of them RPBE), the mean absolute error was 0.41 eV (46% of the mean size) in rev-vdW-DF2, 0.50 (55%) in r²SCAN+rVV10, 0.35 (39%) in optB88-vdW and 0.16 (18%) in RPBE. On average rev-vdW-DF2 put the 7 from the gas 0.56 eV (77%) too low, the 5 splittings on the surface 0.29 eV (31%) too low and the 3 recombinations 0.28 eV (22%) too high. In rev-vdW-DF2, 29 differences between them of over 0.2 eV (0.87 on average) were 58% off, and 86% had the right sign. So rev-vdW-DF2 missed our pass mark (0.2 eV and 25%, with differences under 50% off and 85% right in sign). RPBE met it. Trends between faces are barely tested. No measured case had a halogen, a precursor or a large ligand, or was on Mo or a silicide.", "A random 162 steps were searched again on PET-MAD alone, about three times as hard and from another seed. In rev-vdW-DF2 its top was over 0.1 eV lower (about 14% of a typical barrier) in 24, and that much higher in 11. Only 10 of the lower ones were converged saddles that lead to the products, and those were at most 0.5 eV lower.", "As a test of the program alone, VASP made r²SCAN+rVV10 single points on the same structures for 1099 steps of smaller fragments without spin. Its barriers differed from our DFT code's by a mean 0.004 eV (0.6% of their mean size), and by at most 0.03."], "outcome": "The top is a saddle that was converged on DFT's forces, with a negative curvature along its mode. DFT relaxations from its two sides gave the structures before and after it. Those could stop at 0.05 eV/Å, so either may be a shelf and no true minimum.", "top_above_the_reactants_eV": {"rev-vdW-DF2": 0.33, "r²SCAN+rVV10": 0.39, "optB88-vdW": 0.33, "RPBE": 0.32, "range": "0.07 eV, 20% of their mean size (0.06 eV without RPBE)"}, "reaction_energy_eV": {"rev-vdW-DF2": -1.0, "r²SCAN+rVV10": -1.1, "optB88-vdW": -0.99, "RPBE": -1.28, "range": "0.29 eV, 27% of their mean size (0.11 eV without RPBE)", "signs": "agree"}, "rates": {"about": "By transition-state theory, at kT/h over the highest in free energy of the top and the two sides, with no tunnelling, diffusion or count of equivalent paths. Where two fragments meet, a constant is per site, and is to be multiplied by both coverages. The adsorbate's atoms vibrate harmonically on a rigid slab, with imaginary modes and those under 50 cm⁻¹ raised to that, which understates the entropy of what is loosely bound.", "°C": [200, 300, 400], "forward": {"rev-vdW-DF2_zero_point_change_to_the_top_eV": -0.02, "rev-vdW-DF2_prefactor_over_the_top_at_300_°C_per_s": "1.1e+13", "log10_rate_constant_per_s": {"rev-vdW-DF2": [9.6, 10.3, 10.7], "r²SCAN+rVV10": [9.1, 9.8, 10.3], "optB88-vdW": [9.7, 10.3, 10.8], "RPBE": [9.7, 10.4, 10.8], "range": [0.6, 0.6, 0.5], "range_without_RPBE": [0.6, 0.5, 0.5]}}, "backward": {"rev-vdW-DF2_zero_point_change_to_the_top_eV": -0.06, "rev-vdW-DF2_prefactor_over_the_top_at_300_°C_per_s": "1.8e+12", "log10_rate_constant_per_s": {"rev-vdW-DF2": [-1.3, 1.1, 2.7], "r²SCAN+rVV10": [-3.0, -0.3, 1.6], "optB88-vdW": [-1.2, 1.2, 2.9], "RPBE": [-4.2, -1.3, 0.7], "range": [3.0, 2.5, 2.2], "range_without_RPBE": [1.8, 1.5, 1.3]}}}, "in_rev-vdW-DF2": {"apart": {"SiHC(CH3)(NCH3)2*": "N to 1 Si (×2); Si to 2 Ni and 1 Si", "Me-amd*": "N to 1 Si (×2)", "SiH*": "Si to 2 Ni and 2 Si"}, "along_the_path": {"before": {"eV_against_the_top_on_the_structures_mesh": -0.31, "parting_C6–Si11_Å": 1.98, "bonded": "N to 1 Si (×2); Si to 2 Ni"}, "top": {"eV_against_the_top_on_the_structures_mesh": 0.0, "parting_C6–Si11_Å": 2.46, "bonded": "N to 1 Si (×2); Si to 2 Ni and 1 Si"}, "after": {"eV_against_the_top_on_the_structures_mesh": -0.85, "parting_C6–Si11_Å": 3.98, "bonded": "N to 1 Si (×2); Si to 2 Ni and 1 Si"}}, "at_the_top": {"bonds_to_the_slab_Å": {"N5–Si(s)": [1.79], "Si11–Ni(s)": [2.23, 2.32], "Si11–Si(s)": [2.62], "N13–Si(s)": [1.81]}, "own_bonds_Å": {"C1–N5": 1.46, "N5–C6": 1.39, "C6–C7": 1.52, "Si11–H12": 1.52, "C6–N13": 1.4, "N13–C14": 1.47}, "bader_charge_e": -0.95, "bader_charges_e": {"C1": 0.31, "N5": -1.38, "C6": 0.68, "C7": 0.03, "Si11": 0.96, "N13": -1.36, "C14": 0.31}, "work_function_eV": {"clean": 5.01, "with_it": 3.97}, "d_band_centre_of_the_bonded_atoms_when_clean_eV": -1.77, "largest_move_of_a_slab_atom_Å": 0.18, "wavenumbers_cm-1": "223i 86 98 126 136 192 214 226 257 269 279 286 302 337 362 385 454 462 474 499 640 782 946 988 1019 1075 1081 1090 1114 1151 1264 1272 1356 1392 1400 1415 1423 1430 1437 1450 1467 1993 2877 2885 2905 2961 2967 2986 3002 3040 3071", "structure_Å": "C1 0.00 0.00 2.48; H2 0.96 -0.52 2.66; H3 -0.64 -0.66 1.88; H4 -0.51 0.17 3.44; N5 0.21 1.25 1.75; C6 1.05 2.19 2.34; C7 1.16 2.11 3.85; H8 0.22 2.44 4.32; H9 1.38 1.09 4.18; H10 1.97 2.75 4.23; Si11 3.34 1.54 1.72; H12 4.25 1.58 2.93; N13 1.07 3.48 1.78; C14 1.51 4.57 2.65; H15 0.85 4.66 3.53; H16 1.45 5.51 2.09; H17 2.56 4.45 2.99; Si(s) -0.45 1.28 0.08; Si(s) 5.28 1.10 0.02; Ni(s) 3.07 0.25 -0.08; Ni(s) 3.77 2.84 -0.15; Si(s) 1.60 3.73 0.06"}}, "run_times": ["a search for a fragment's poses with the learned potential PET-MAD (97 atoms): 1,138 s on 16 vCPUs (AMD EPYC).", "a search for a step's saddles with the learned potential PET-MAD (97 atoms): 777 s on 16 vCPUs (Intel Xeon).", "rev-vdW-DF2 search for a saddle and its ends in our DFT code, with the learned potential PET-MAD choosing the steps (97 atoms): 652 s on 16 vCPUs (AMD EPYC).", "rev-vdW-DF2 relaxation of a slab in our DFT code (80 atoms): 40 s on 16 vCPUs (Intel Xeon).", "rev-vdW-DF2 single point on a slab in our DFT code, with a search for lower electronic states, 3 runs (80 to 97 atoms): 38 to 545 s each on 16 vCPUs (AMD EPYC, Intel Xeon).", "r²SCAN+rVV10 single point on a slab in our DFT code, with a search for lower electronic states, 2 runs (80 to 97 atoms): 202 to 477 s each on 16 vCPUs (AMD EPYC, Intel Xeon).", "optB88-vdW single point on a slab in our DFT code, with a search for lower electronic states, 2 runs (80 to 97 atoms): 35 to 80 s each on 16 vCPUs (AMD EPYC, Intel Xeon).", "RPBE single point on a slab in our DFT code, with a search for lower electronic states, 2 runs (80 to 97 atoms): 28 to 37 s each on 16 vCPUs (AMD EPYC).", "searches for saddles and their ends with a learned potential, and not DFT (97 atoms): 29 s on one shared H100.", "rev-vdW-DF2 force constants of an adsorbate by finite differences in our DFT code, 3 runs (97 atoms): 709 to 3,013 s each on 16 vCPUs (AMD EPYC, Intel Xeon)."]}